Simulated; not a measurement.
{"formula": "YS2", "space_group": "C2/m", "property": "Seebeck coefficient against doping and temperature", "of": {"carriers": "holes"}, "method": {"name": "Boltzmann equation at a constant relaxation time, on r²SCAN's bands with spin–orbit coupling", "program": "The DFT code and BoltzTraP2 26.3.1", "known_error": "In our only tests with gaps over 1 eV in r²SCAN, on three oxides and TiCoSb, whose gaps reach 2.2 eV, it fell short of all 14 measured coefficients, typically by a third."}, "notes": ["BoltzTraP2 interpolated the bands from 419 k-points that symmetry leaves distinct, and misses further points near the edges by about 1 meV.", "Each mass is that of one parabolic band with as many holes and the same conductivity or Seebeck coefficient.", "The values without an axis are for grains of all orientations side by side. In so low a symmetry the axes are the conductivity's principal ones, which are found anew at each doping and temperature.", "While one sign of carrier conducts, the coefficient depends on how the relaxation time changes with energy, and not on its length. The second set of values has scattering in proportion to the density of states, which in doped crystals missed measurements by more, nearly always falling short, and sometimes had the wrong sign.", "Doping only moves the Fermi level in the static crystal's bands, which is crude at 10²¹ per cm³. Phonon drag and polarons are left out, and whether the crystal can be so doped or so heated isn't calculated.", "The remaining notes are on the crystal's structure and ground state.", "The gap in r²SCAN is typically 20 to 30% too narrow, by our tests."], "caution": "Some of these results are doubtful; see the notes after them.", "structure": {"cell": {"a": 8.836, "b": 4.281, "c": 7.324, "beta": 95.53}, "sites": [["Y", "4i", 0.1779, 0, 0.2216], ["S", "4i", 0.1365, 0, 0.8466], ["S", "4i", 0.3925, 0, 0.5449]], "relaxed_in": "r²SCAN", "starting_structure": "a calculated one from the Open Quantum Materials Database"}, "values": {"net_doping_per_cm3": [1e+18, 1e+19, 1e+20, 1e+21], "seebeck_coefficient_microvolt_per_K": {"300 K": [620, 422, 230, 84], "600 K": [717, 519, 323, 148], "900 K": [773, 574, 377, 191]}, "seebeck_coefficient_with_scattering_by_density_of_states_microvolt_per_K": {"300 K": [575, 378, 186, 55], "600 K": [664, 466, 271, 102], "900 K": [718, 520, 323, 141]}, "seebeck_coefficient_by_axis_microvolt_per_K": {"best conducting": {"300 K": [612, 414, 222, 85], "600 K": [716, 518, 323, 152], "900 K": [777, 578, 382, 197]}, "second": {"300 K": [643, 445, 250, 88], "600 K": [725, 527, 329, 141], "900 K": [767, 568, 371, 177]}, "third": {"300 K": [613, 415, 221, 73], "600 K": [705, 507, 312, 144], "900 K": [769, 571, 374, 194]}}, "conductivity_over_relaxation_time_1e18_per_ohm_m_s": {"300 K": [0.02, 0.2, 2.0, 17], "600 K": [0.018, 0.18, 1.8, 17], "900 K": [0.017, 0.17, 1.7, 16]}, "conductivity_over_relaxation_time_by_axis_1e18_per_ohm_m_s": {"best conducting": {"300 K": [0.036, 0.36, 3.4, 28], "600 K": [0.03, 0.3, 3.0, 28], "900 K": [0.028, 0.28, 2.8, 27]}, "second": {"300 K": [0.016, 0.16, 1.6, 17], "600 K": [0.016, 0.16, 1.6, 16], "900 K": [0.015, 0.15, 1.5, 14]}, "third": {"300 K": [0.0093, 0.093, 0.89, 6.4], "600 K": [0.0075, 0.075, 0.73, 6.3], "900 K": [0.0067, 0.067, 0.66, 6.1]}}, "fermi_level_below_the_valence_band_top_eV": {"300 K": [-0.13, -0.07, 0.0, 0.11], "600 K": [-0.31, -0.19, -0.07, 0.09], "900 K": [-0.51, -0.33, -0.15, 0.06]}, "conductivity_mass_in_electron_masses": {"300 K": [1.4, 1.4, 1.4, 1.7], "600 K": [1.6, 1.6, 1.6, 1.7], "900 K": [1.7, 1.7, 1.7, 1.8]}, "seebeck_mass_in_electron_masses": {"300 K": [2.7, 2.7, 2.7, 3.0], "600 K": [2.8, 2.8, 2.8, 3.0], "900 K": [2.9, 2.9, 2.9, 3.0]}, "highest_power_factor_over_relaxation_time_1e10_W_per_m_K2_s": {"300 K": 13, "600 K": 36, "900 K": 57}, "doping_at_that_power_factor_per_cm3": {"300 K": 4e+20, "600 K": 1e+21, "900 K": 1e+21}, "seebeck_coefficient_at_that_power_factor_microvolt_per_K": {"300 K": 129, "600 K": 148, "900 K": 191}, "gap_of_these_bands_eV": 2.2}, "ground_state": {"method": "r²SCAN", "program": "dft", "energy_above_hull_meV_per_atom": 3, "magnetic_order": "none"}, "notes_on_the_results": {"notes": ["The bands have a gap of 2.20 eV, against a gap of 2.21 eV without spin–orbit coupling.", "Within 0.3 eV of their top, the valence bands have maxima at the zone-boundary point k = (1, 0, −0.5) (one valley) and at the zone-boundary point k = (1, 0, −0.5) (one valley, 0.07 eV lower). Here k is in the reciprocal axes of the conventional cell. Valleys with a barrier of under 15 meV between them count as one.", "The highest power factor is sought among the dopings of 10¹⁷ to 10²¹ per cm³ that give the coefficient the carriers' own sign, and leave the Fermi level within 0.5 eV of the gap. At 600 and 900 K it is still rising at one of those limits."]}, "run_times": {"this_property": ["r²SCAN+SOC single point with band energies, 3 runs (6 atoms, 72 k-points): from 9 s (bands at 70 k-points) to 19 s (bands at 299 k-points) on 16 vCPUs (AMD EPYC), summing to 38 s.", "BoltzTraP2, band interpolation and Boltzmann transport (6 atoms, 7 bands, 419 irreducible k-points): 7 s on 4 vCPUs (Intel Xeon).", "BoltzTraP2, band interpolation and search for valleys (6 atoms, 7 bands, 419 irreducible k-points): 5 s on 4 vCPUs (Intel Xeon).", "Together these used 11 vCPU-minutes."]}}